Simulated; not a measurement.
{"reaction": "NiCl2(py) → NiCl2 + pyridine", "what": "Loss of py from dichloro(pyridine)nickel as a neutral molecule, in the gas", "ligands": {"py": "pyridine"}, "about": "Each species is calculated as one uncharged molecule in vacuum, in its lowest form found, whatever its form in a real solid, liquid or vapour. Molecules are chosen to fill series, and some have never been made.", "series": ["Loss of py from MCl2(py) as a neutral molecule, in the gas", "Loss of L from NiCl2L as a neutral molecule, in the gas"], "method": {"program": "The DFT code, in Gaussian basis sets, with all electrons and scalar relativity (X2C).", "structures": "Shapes, conformers and spins were searched with the learned potential OrbMol-v2. The lowest few of each spin were then relaxed in PBE0-D3(BJ), which also gave the harmonic vibrations. That used x2c-TZVPPall on C and H, and the energies' basis on other atoms.", "energies": "Single points on those structures, each with a search for lower electronic states, in x2c-TZVPPall (quadruple zeta from K on) with added diffuse functions, and with no counterpoise correction. Open shells are unrestricted, and so is a singlet where that lowers it. Each species has the spin that is lowest in ωB97M-V, which is the main method. ωB97M(2) is a double hybrid. Its second-order term can fail badly for a partly filled d shell, above all in the first row.", "CCSD(T)": "On restricted Hartree–Fock orbitals, in x2c-TZVPPall, plus MP2's change on going to x2c-QZVPPall with added diffuse functions. Hf to Hg instead have cc-pwCVTZ-PP and cc-pwCVQZ-PP, with core potentials. The valence is correlated, with any shells just under it, and the rest is frozen. It isn't extrapolated to a complete basis. Where CCSD(T)'s reference wasn't Hartree–Fock's lowest determinant, both runs of MP2 kept that reference, by maximum overlap. ", "thermal_terms": "An ideal gas at 1 bar, of rigid rotors with PBE0-D3(BJ)'s unscaled harmonic vibrations. The entropy of modes under about 100 cm⁻¹ is damped by Grimme's formula. Only one conformer counts, so entropies and free energies of floppy molecules are rough. All the methods share these terms, and the spin–orbit shift.", "charges_and_bond_orders": "Intrinsic charges and spin populations come from the DFT code's own form of intrinsic atomic orbitals, and bond orders are Wiberg–Mayer indices in similar orbitals.", "spin_orbit_coupling": "Only degenerate radicals' first-order lowering is counted, from their PBE0 orbitals, or for a free atom from the DFT code's built-in PBE atom."}, "check_against_measurements": "On 25 measured binding enthalpies of neutral ligands (mostly CO on transition metals, and amines and ethers on group 13), ωB97M-V is off by a mean of 13 kJ/mol (12%), and misses the marks that were set beforehand. Its changes between like molecules are 52% off, and 23 of the 27 clear ones have the right sign. The other methods' mean errors are PBE0-D3(BJ) 14% (a miss), r²SCAN-D4 17% (a miss), ωB97M(2) 27% (a miss), CCSD(T) 9.9% on 18. CCSD(T)'s leaves out 2 cases with a free Cu atom or opposed spins, withheld by a rule made after this check showed that such values can be far off.", "check_of_the_search": "Of 139 random reactions that were searched again, with 2.5 times the effort and other random starts, 0 of 263 species and 2 of 32 saddles came out over 4 kJ/mol lower. The largest fall in a barrier was 41 kJ/mol (13%). The reaction enthalpies moved by a mean of 0.1 kJ/mol (0.04%). That leaves out 1 whose repeat hadn't ended.", "doubts": ["Some of these results are doubtful; see the notes after them."], "products_less_reactants": {"enthalpy_at_298_K_kJ_per_mol": {"ωB97M-V": 134.8, "PBE0-D3(BJ)": 135.3, "r²SCAN-D4": 133.5, "ωB97M(2)": 138.2, "CCSD(T)": 141.5}, "agreement": "The 5 values agree on its sign. They span 8 kJ/mol, or 6% of ωB97M-V's.", "its_parts_kJ_per_mol": {"ωB97M-V electronic energy": 141.0, "spin–orbit shift": -0.2, "PBE0-D3(BJ) zero-point energy": -5.9, "heating to 298 K": -0.1}, "PBE0-D3(BJ)_entropy_at_298_K_J_per_mol_K": 144, "ωB97M-V_Gibbs_energy_at_1_bar_kJ_per_mol": {"298 K": 92, "500 K": 61, "700 K": 32}, "D3(BJ)_dispersion's_part_of_PBE0's_value_kJ_per_mol": 14.2}, "the_broken_bond_in_PBE0-D3(BJ)": {"ligand": "py", "distances_Å": {"Ni–N": 2.004}, "bond_order": 0.33, "relaxed_force_constant_N_per_m": 137, "ligand's_intrinsic_charge_e": 0.14, "ligand's_Bader_charge_e": 0.15, "electronic_energy_to_part_the_unrelaxed_fragments_kJ_per_mol": 163, "their_relaxation_afterwards_kJ_per_mol": {"the rest": -19, "the ligand": -2}}, "ceilings_on_the_rate": {"method": "A rough ceiling, as no path was searched: the equilibrium constant, times the rate at which the two products would rejoin if every collision of hard spheres 5 Å across did so, and at most kT/h. A barrier to rejoining, a change of spin or the need to line up makes the real rate lower, perhaps by powers of ten. It's the forward rate alone, in the high-pressure limit, so a small molecule at a reactor's pressure can be far slower, and a surface far faster. The rates aren't checked against measurements, and an error of 10 kJ/mol changes one 8-fold at 300 °C. The methods share their entropies, whose error can be tenfold too, and isn't in the spread.", "200 °C": {"log10_of_the_rate_per_s": {"ωB97M-V": 2.5, "PBE0-D3(BJ)": 2.4, "r²SCAN-D4": 2.6, "ωB97M(2)": 2.1, "CCSD(T)": 1.8}, "spread_across_methods_in_powers_of_ten": 0.9, "in_ωB97M-V": {"set_by": "the products' parting", "ΔH_kJ_per_mol": 133, "log10_of_the_prefactor_of_exp(−ΔH/RT)_per_s": 17.2}}, "300 °C": {"log10_of_the_rate_per_s": {"ωB97M-V": 5.1, "PBE0-D3(BJ)": 5.0, "r²SCAN-D4": 5.2, "ωB97M(2)": 4.8, "CCSD(T)": 4.5}, "spread_across_methods_in_powers_of_ten": 0.7, "in_ωB97M-V": {"set_by": "the products' parting", "ΔH_kJ_per_mol": 132, "log10_of_the_prefactor_of_exp(−ΔH/RT)_per_s": 17.1}}, "400 °C": {"log10_of_the_rate_per_s": {"ωB97M-V": 6.9, "PBE0-D3(BJ)": 6.9, "r²SCAN-D4": 7.0, "ωB97M(2)": 6.6, "CCSD(T)": 6.4}, "spread_across_methods_in_powers_of_ten": 0.6, "in_ωB97M-V": {"set_by": "the products' parting", "ΔH_kJ_per_mol": 131, "log10_of_the_prefactor_of_exp(−ΔH/RT)_per_s": 17.0}}}, "species": [{"species": "NiCl2(py)", "name": "dichloro(pyridine)nickel", "formula": "C5H5Cl2NNi", "spin": "triplet", "⟨S²⟩_in_ωB97M-V": 2.006, "spins_tried": ["singlet", "triplet"], "electronic_energies_of_other_low_spins_over_this_one_kJ_per_mol": {"broken-symmetry singlet (a mixture of spins, with ⟨S²⟩ = 0.81 in ωB97M-V)": {"ωB97M-V": 51.4, "PBE0-D3(BJ)": 45.8, "r²SCAN-D4": 44.4, "ωB97M(2)": 32.4}}, "starts_relaxed": {"by the learned potential": 82, "by DFT, until clearly higher": 2}, "in_PBE0-D3(BJ)": {"bonds_to_the_centre": [{"ligand": "Cl", "count": 2, "distances_Å": {"Ni–Cl": 2.134}, "bond_order": 0.54, "relaxed_force_constant_N_per_m": 197, "ligand's_intrinsic_charge_e": -0.66}, {"ligand": "py", "count": 1, "distances_Å": {"Ni–N": 2.004}, "bond_order": 0.33, "relaxed_force_constant_N_per_m": 137, "ligand's_intrinsic_charge_e": 0.14}], "angles_degrees": {"Cl–Ni–Cl": [151], "Cl–Ni–N": [105]}, "centre's_charge_e": {"intrinsic": 1.17, "Bader": 1.11}, "centre's_intrinsic_spin_population": 1.7, "dipole_moment_D": 7.62, "highest_filled_level_eV": -7.67, "orbital_gap_eV": 4.5, "zero_point_energy_kJ_per_mol": 246.4, "entropy_at_298_K_J_per_mol_K": 422, "strongest_harmonic_infrared_bands_[cm⁻¹,km/mol]": [[441, 109], [720, 46], [1252, 33], [1495, 39], [1679, 24]], "atoms_Å": "Ni 0.000 0.000 0.000; Cl 1.716 0.955 0.836; Cl -1.614 -0.041 -1.396; C 0.648 -1.973 2.050; C 0.535 -3.122 2.808; C -0.500 -4.001 2.540; C -1.388 -3.699 1.521; C -1.211 -2.531 0.806; N -0.210 -1.684 1.066; H 1.436 -1.248 2.213; H 1.252 -3.315 3.594; H -0.614 -4.910 3.118; H -2.212 -4.355 1.276; H -1.872 -2.241 -0.001"}}, {"species": "NiCl2", "name": "nickel dichloride", "formula": "Cl2Ni", "spin": "triplet", "⟨S²⟩_in_ωB97M-V": 2.007, "spins_tried": ["singlet", "triplet"], "electronic_energies_of_other_low_spins_over_this_one_kJ_per_mol": {"broken-symmetry singlet (a mixture of spins, with ⟨S²⟩ = 1.00 in ωB97M-V)": {"ωB97M-V": 66.2, "PBE0-D3(BJ)": 56.2, "r²SCAN-D4": 55.9, "ωB97M(2)": 49.9}}, "starts_relaxed": {"by the learned potential": 14, "by DFT, until clearly higher": 7}, "in_PBE0-D3(BJ)": {"bonds_to_the_centre": [{"ligand": "Cl", "count": 2, "distances_Å": {"Ni–Cl": 2.054}, "bond_order": 0.73, "relaxed_force_constant_N_per_m": 266, "ligand's_intrinsic_charge_e": -0.55}], "angles_degrees": {"Cl–Ni–Cl": [180]}, "centre's_charge_e": {"intrinsic": 1.11, "Bader": 1.05}, "centre's_intrinsic_spin_population": 1.67, "dipole_moment_D": 0.0, "highest_filled_level_eV": -9.29, "orbital_gap_eV": 4.77, "zero_point_energy_kJ_per_mol": 6.3, "entropy_at_298_K_J_per_mol_K": 284, "strongest_harmonic_infrared_bands_[cm⁻¹,km/mol]": [[526, 133]], "atoms_Å": "Ni 0.000 0.000 0.000; Cl -1.714 0.454 1.037; Cl 1.713 -0.454 -1.037"}}, {"species": "pyridine", "name": "pyridine", "formula": "C5H5N", "smiles": "c1ccncc1", "spin": "singlet"}], "notes_on_the_results": {"doubts": ["The DFT code warned of NiCl2 in CCSD(T) (reference not lowest), so that method's value is less sure."]}, "run_times": ["search over shapes, conformers and spins, with the learned potential OrbMol-v2, 3 runs (3 to 14 atoms): 12 to 180 s each on 4 vCPUs (AMD EPYC).", "PBE0-D3(BJ) relaxations and vibrations, in the DFT code (14 atoms): 888 s on 8 vCPUs (AMD EPYC).", "single points in four functionals, with PBE0's charges and bond orders, in the DFT code, 2 runs (14 atoms): 362 to 595 s each on 8 vCPUs (AMD EPYC).", "PBE0-D3(BJ) relaxations and vibrations, in the DFT code, 2 runs (3 to 11 atoms): 23 to 970 s each on 4 vCPUs (AMD EPYC).", "single points in four functionals, with PBE0's charges and bond orders, in the DFT code, 3 runs (3 to 11 atoms): 44 to 148 s each on 4 vCPUs (AMD EPYC).", "CCSD(T) in a triple-zeta basis, and MP2 in a quadruple-zeta one, in the DFT code, in which at least one calculation stopped for want of memory (14 atoms): 474 s on 16 vCPUs (AMD EPYC).", "CCSD(T) in a triple-zeta basis, and MP2 in a quadruple-zeta one, in the DFT code (14 atoms): 2,347 s on 32 vCPUs (AMD EPYC).", "CCSD(T) in a triple-zeta basis, and MP2 in a quadruple-zeta one, in the DFT code, 2 runs (3 atoms): 91 to 153 s each on 4 vCPUs (AMD EPYC, Intel Xeon).", "CCSD(T) in a triple-zeta basis, and MP2 in a quadruple-zeta one, in the DFT code (11 atoms): 17 s on 16 vCPUs (AMD EPYC).", "PBE0-D3(BJ) single points of the two unrelaxed fragments, in the DFT code (3 atoms): 16 s on 4 vCPUs (AMD EPYC)."]}